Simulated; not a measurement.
{"formula": "Rb3Pa2O5F2", "space_group": "I4/mmm", "property": "magnetic ground state among collinear orders", "method": {"name": "r²SCAN", "program": "dft", "known_error": "On compounds of Ce, Yb and the actinides in our tests, it told rightly whether a magnet has a net moment or is an antiferromagnet in 29 of 41, and gave moments to 30 of 43 that have no magnetic order. Its competing phases and elements may have used any of our builds. Put on one zero, their energies agreed within 0.13 meV per atom in nine of ten, but about one magnetic run in fifty ended in another state."}, "notes": ["The moments are spins alone, and a site's is that within a sphere whose radius is about 0.4 of its atom's shortest bond.", "The values with spin–orbit coupling rest on a further run, with no atom moved and the spins started along c. All the others leave it out.", "The polarisation is averaged over about 0.1 eV.", "Few compounds of Pa have been made, so a missing competing phase is likelier than usual.", "A partly filled 5f shell has several states in r²SCAN, and a calculation can end in one that is up to 0.1 eV per atom above the lowest, with another gap and another ranking of the magnetic orders.", "The moments on protactinium are the spins alone, without the orbital moment, which opposes the spin and is usually as large or larger. The real moments on protactinium, and their order, may be quite different, or they may vanish.", "r²SCAN can give a metal moments that are too large, or that the real one lacks, and can choose the wrong order."], "caution": "Some of these results are doubtful; see the notes after them.", "structure": {"cell": {"a": 4.394, "c": 23.555}, "sites": [["Rb", "2a", 0, 0, 0], ["Rb", "4e", 0, 0, 0.1875], ["Pa", "4e", 0, 0, 0.4067], ["O", "2b", 0, 0, 0.5], ["O", "8g", 0, 0.5, 0.0992], ["F", "4e", 0, 0, 0.3065]], "relaxed_in": "r²SCAN", "starting_structure": "a calculated one from the Alexandria database"}, "values": {"magnetic_order": "ferromagnetic", "kind_of_order_is_decided_in_this_method": false, "net_moment_μB_per_formula_unit": 1.0, "magnetisation_T": 0.051, "site_moments_μB": {"Pa": 0.4}, "spin_polarisation_at_fermi_level_percent": 100, "whole_band_gap_of_the_insulating_spin_eV": 4.06, "with_spin_orbit": {"sizes_of_spin_moments_μB": {"Pa": 0.34}, "net_spin_moment_μB_per_formula_unit": 0.87}, "without_it_on_the_same_k_points": {"sizes_of_spin_moments_μB": {"Pa": 0.4}, "net_spin_moment_μB_per_formula_unit": 1.0}, "list_of_orders": [{"order": "parallel spins", "energy_meV_per_magnetic_atom": 0}, {"order": "spins opposed in none of the Pa–Pa pairs at 4.39 Å and all at 8.01 Å", "energy_meV_per_magnetic_atom": 0.0}, {"order": "spins opposed in 4/5 of the Pa–Pa pairs at 4.39 Å and half at 8.01 Å", "energy_meV_per_magnetic_atom": 0.3}, {"order": "spins opposed in 3/5 of the Pa–Pa pairs at 4.39 Å and half at 8.01 Å", "energy_meV_per_magnetic_atom": 0.3}, {"order": "spins opposed in all of the Pa–Pa pairs at 4.39 Å and half at 8.01 Å", "energy_meV_per_magnetic_atom": 1.8}]}, "ground_state": {"method": "r²SCAN", "program": "dft", "energy_above_hull_meV_per_atom": 45}, "notes_on_the_results": {"notes": ["By their coarse meshes of k-points, the list's energies can be several meV off.", "The magnetic order is undecided, since the lowest states are too close to rank with confidence. One of them has opposed spins and no net moment, and the values are for another. The pairs that O bridges at over 140° are Pa–O–Pa at 4.39 Å (173 to 180°).", "This is the lowest state found from 13 collinear starts. The list's distances and energies, per Pa, are from rougher runs with fewer k-points, on the structure relaxed from parallel spins. With the full k-points, and relaxed only where that promised a gain, the best other state lies within 0.1 meV per Pa of it. The list leaves out further states, from +1.1 up.", "It is a half-metal, with its gap in the minority spin. r²SCAN puts the filled 5f levels of protactinium too high and the empty ones too low, which can close a gap, and then makes its magnetic order and spin polarisation unreliable. Such salts are usually insulators, so the real crystal may well have a gap."]}}